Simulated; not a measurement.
{"formula": "Na6O(SO4)2", "space_group": "Fm-3m", "property": "effective masses", "method": {"name": "r²SCAN without spin–orbit coupling or phonons, as the bare bands' conductivity masses, averaged over each edge's carriers at 300 K", "program": "The DFT code and BoltzTraP2 26.3.1", "known_error": "We have no test on bands as narrow as its holes', whose masses depend strongly on the functional, and whose real carriers often hop as small polarons, while in our tests the electrons' masses of 12 semiconductors were 8% off HSE06's."}, "notes": ["The distance to the next band is the least at one k-point, among the states within 0.1 eV of the edge.", "Values are capped at 50 mₑ. A heavier mass is only rough, and the interpolation's noise can make it far too light.", "The remaining notes are on the crystal's structure and ground state.", "The gap in r²SCAN is typically 20 to 30% too narrow, by our tests."], "structure": {"cell": {"a": 9.627}, "sites": [["Na", "24e", 0.2367, 0, 0], ["S", "8c", 0.25, 0.25, 0.25], ["O", "4a", 0, 0, 0], ["O", "32f", 0.3389, 0.3389, 0.3389]], "relaxed_in": "r²SCAN", "starting_structure": "a calculated one from the Materials Project"}, "values": {"electron_mass_mₑ": 0.51, "electron_density_of_states_mass_mₑ": 0.51, "effective_density_of_conduction_states_at_300_K_per_cm3": 9e+18, "conduction_bottom_at": "Γ", "distance_to_the_next_conduction_band_eV": 1.59, "hole_mass_mₑ": "over 50", "hole_density_of_states_mass_mₑ": "over 50", "valence_top_at": "X", "distance_to_the_next_valence_band_eV": 0.0}, "ground_state": {"method": "r²SCAN", "program": "dft", "energy_above_hull_meV_per_atom": 0, "magnetic_order": "none"}, "notes_on_the_results": {"notes": ["Holes, whose edge lies at X: 140 mₑ in all directions. Their density-of-states mass, with all bands and valleys, is 65 mₑ. Two bands meet at the edge."]}, "run_times": {"this_property": ["r²SCAN single point with band energies, 5 runs (17 atoms, 4×4×4 k-mesh): from 5 s (bands at 2 k-points) to 13 s (bands at 56 k-points) on 4 vCPUs (AMD EPYC), summing to 42 s.", "r²SCAN single point with band energies, 2 runs (17 atoms, 4×4×4 k-mesh, bands at 320 k-points): 10 to 21 s each on 16 vCPUs.", "BoltzTraP2, band interpolation and Boltzmann transport (17 atoms, 4 bands, 58 irreducible k-points): 6 s on 4 vCPUs (AMD EPYC).", "Together these used 11 vCPU-minutes."]}}